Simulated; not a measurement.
{"material": "amorphous Sb₅Se₉₅", "nominal_atomic_percent": {"Sb": 5.0, "Se": 95.0}, "how_its_cells_were_made": "A learned potential (a NEP) cooled 6 melts of about 99 atoms (starting temperature 1200 K) at 0.7 K/ps, under 0.3 GPa, and another, PET-MAD, annealed them. VASP, in r²SCAN+rVV10 without spin, then relaxed each glass's atoms and volume at 0 K. The melts were cooled under a load, which was chosen to bring six trial glasses near their measured densities. So fast a quench leaves more disorder than a real glass has, and the composition may really crystallise or unmix.", "cells": 6, "density": {"method": "The volume that VASP's r²SCAN+rVV10 gave after the learned potential's quench.", "known_error": "It was about 4% under the measured density in 32 chalcogenide glasses and films.", "g_per_cm3": 4.3}, "thermal_conductivity": {"method": "Calculated by the harmonic theory of Allen and Feldman, in r²SCAN+rVV10 without spin, by our plane-wave PAW DFT code. That relaxed each cell's atoms again at its volume, to 0.003 eV/Å, and found its force constants by perturbation theory, at 300 eV and Γ. They were interpolated to 4×4×4 wavevectors, with the long-ranged forces of the Born charges. Those forces are left out in cells 1 and 4, where the filled and empty levels at that k-point, which may be a defect's, lie within 0.5 eV, and the levels there are smeared by 0.05 eV. A mode's diffusivity sums its couplings to the others by the heat flux, and we gave that sum's delta function a Gaussian's standard deviation of 0.33 to 0.35 meV, which is four spacings of the lower half of the modes. The modes have Bose–Einstein statistics, and the structure is frozen at every temperature. Anharmonicity, the long free paths of sound waves, any electrons' heat and a film's interfaces are left out.", "known_error": "It usually reads low, and it failed its check on changes. For about 35 chalcogenide glasses and films at room temperature, it gave a median of about 0.75 of the measured value, and 0.6 to 1.15 for eight in ten. Most bulk selenides read about 0.7, as did Ge₂Sb₂Te₅, the best-measured film, while one laboratory's films and two Te-rich glasses mostly read high. It followed the changes among bulk Ge–Ga–Se glasses, but among like tellurides it did worse than assuming none. Other temperatures are unchecked, and many such glasses soften or crystallise below 600 K.", "numerical_tests": "In tests on about ten chalcogenide cells, another k-point moved the value at 300 K by up to 4%, and the recommended 500 eV by about 1% at most. Leaving out the Born charges' forces lowered it by 2 to 6%. VASP's force constants, with our own sum, gave 7% more in one cell. Twice the atoms moved GeSe₂'s by −1 ± 3%.", "cautions": ["Some of these results are doubtful; see the notes after them."], "at_300_k_w_per_m_k": 0.128, "its_standard_error_over_the_cells": 0.003, "by_cell_at_300_k_w_per_m_k": {"1": 0.136, "2": 0.133, "3": 0.129, "4": 0.119, "5": 0.121, "6": 0.128}, "thermal_diffusivity_at_300_k_mm2_per_s": 0.101, "by_temperature_w_per_m_k": {"100 K": 0.119, "150 K": 0.124, "200 K": 0.126, "250 K": 0.127, "300 K": 0.128, "400 K": 0.128, "500 K": 0.128, "600 K": 0.129}, "notes_on_the_results": {"cautions": ["In cells 5 and 6, some interpolated modes away from Γ are imaginary, and are left out."]}}, "minimum_thermal_conductivity": {"method": "Cahill and Pohl's formula, for comparison, with the speeds of sound from Voigt's averages of VASP's r²SCAN+rVV10 elastic constants. For those a learned potential proposed how the ions follow a strain.", "known_error": "It reads high. For about 35 chalcogenides, the value at 300 K was a median 1.3 times the measured one, and 1.1 to 2.1 for eight in ten. Such cells' Young's moduli average about 14% under the measured ones, so the speeds are probably a little low.", "longitudinal_and_transverse_speeds_km_per_s": [1.96, 1.02], "at_300_k_w_per_m_k": 0.22, "at_high_temperature_w_per_m_k": 0.22}, "thermodynamics": {"method": "Our harmonic sums over the same r²SCAN+rVV10 modes of our DFT code, at constant volume.", "known_error": "They weren't checked against measurements. They leave out anharmonicity, expansion, the glass transition and the configurational entropy.", "heat_capacity_j_per_g_k": {"100 K": 0.227, "150 K": 0.263, "200 K": 0.28, "250 K": 0.289, "300 K": 0.294, "400 K": 0.3, "500 K": 0.303, "600 K": 0.304}, "vibrational_entropy_at_300_k_j_per_k_and_mole_of_atoms": 45.3, "zero_point_energy_mev_per_atom": 23.6}, "vibrations": {"method": "Our sums over the same harmonic r²SCAN+rVV10 modes and Allen–Feldman diffusivities of our DFT code, with the cells pooled. A participation ratio is 1 where all atoms share a mode's energy equally.", "known_error": "They weren't checked against measurements. In four cells of various glasses, VASP's wavenumbers agreed within about 5 cm⁻¹ (root mean square). So small a cell describes the lowest band poorly, and overstates a localised mode's participation ratio.", "columns": ["per cent of the modes", "their mean diffusivity in mm²/s", "per cent of the conductivity at 300 K", "their mean participation ratio at Γ", "per cent of the infrared intensity at Γ, by the Born charges of cells 2, 3, 5 and 6"], "by_wavenumber_per_cm": {"0 to 20": [4.6, 0.347, 16.5, 0.46, 0.5], "20 to 40": [12.3, 0.229, 29.2, 0.51, 2.7], "40 to 60": [12.9, 0.164, 21.8, 0.49, 4.3], "60 to 80": [10.5, 0.117, 12.5, 0.43, 6.4], "80 to 100": [9.3, 0.089, 8.4, 0.38, 7.0], "100 to 120": [8.7, 0.059, 5.2, 0.31, 8.3], "120 to 140": [6.4, 0.033, 2.1, 0.2, 6.8], "140 to 160": [1.7, 0.01, 0.2, 0.08, 4.6], "160 to 180": [0.8, 0.006, 0.0, 0.04, 5.7], "180 to 200": [2.9, 0.007, 0.2, 0.05, 16.7], "200 to 220": [5.7, 0.017, 0.9, 0.13, 13.9], "220 to 240": [6.2, 0.019, 1.1, 0.14, 8.1], "240 to 260": [8.7, 0.014, 1.1, 0.13, 7.7], "260 to 280": [7.8, 0.009, 0.7, 0.09, 5.5], "280 to 300": [1.1, 0.001, 0.0, 0.03, 1.0], "300 to 320": [0.1, 0.0, 0.0, 0.02, 0.1], "320 to 340": [0.1, 0.0, 0.0, 0.02, 0.4], "340 to 360": [0.1, 0.0, 0.0, 0.02, 0.3]}}, "dielectric_response": {"method": "Perturbation theory in r²SCAN+rVV10 by our DFT code, on one shifted k-point, with the ions' part from the harmonic modes at Γ. One soft mode can dominate that part in a cell, so these are medians over cells 2, 3, 5 and 6.", "known_error": "These weren't checked against measurements, and defect levels in a quenched cell's gap can inflate them. In 99 chalcogenide cells the electronic constant was a median 6% above that of a method in VASP, and the static one 9%. In cells 2 and 6, the program warned that the k-points may be too few for this response.", "electronic_dielectric_constant": 8.13, "static_dielectric_constant": 11.0, "mean_born_charges_e": {"Sb": 2.67, "Se": -0.14}}, "run_times": ["r²SCAN+rVV10 relaxation, perturbation theory and Allen–Feldman sums in our DFT code, 2 runs (97 to 101 atoms): 1,214 to 2,651 s each on 16 vCPUs (AMD EPYC).", "r²SCAN+rVV10 relaxation, perturbation theory with a field and Allen–Feldman sums in our DFT code, 4 runs (97 to 101 atoms): 1,092 to 1,575 s each on 16 vCPUs (AMD EPYC)."]}